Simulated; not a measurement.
{"formula": "HfFe2Al5", "space_group": "I4/mmm", "property": "magnetic ground state among collinear orders", "method": {"name": "r²SCAN", "program": "dft", "known_error": "On metals of V to Ni other than oxides and halides in our tests, it told rightly whether a magnet has a net moment or is an antiferromagnet in 82 of 96, made strong magnets' net moments 14% too large on average, and gave moments to 13 of 22 that have no magnetic order. Its competing phases and elements may have used any of our builds. Put on one zero, their energies agreed within 0.13 meV per atom in nine of ten, but about one magnetic run in fifty ended in another state."}, "notes": ["The moments are spins alone, and a site's is that within a sphere whose radius is about 0.4 of its atom's shortest bond.", "A label such as Al2 counts that element's sites, in the structure's order.", "The values with spin–orbit coupling rest on a further run, with no atom moved and the spins started along c. All the others leave it out.", "Moments that are too large can reverse the polarisation's sign, as they do in iron.", "r²SCAN puts the magnetic metals Cr, Fe and Co too low in energy beside many of their compounds, so one that has been made can seem unstable, most of all where that element is among its competing phases.", "In our tests r²SCAN made most magnetic metals' net moments too large, a few by over half. A weak moment can be several times too large, and even a large one may not be real."], "caution": "Some of these results are doubtful; see the notes after them.", "values": {"magnetic_order": "ferromagnetic", "kind_of_order_is_decided_in_this_method": false, "net_moment_μB_per_formula_unit": 4.5, "magnetisation_T": 0.45, "site_moments_μB": {"Fe": 2.46, "Al2": -0.05}, "spin_polarisation_at_fermi_level_percent": -63, "with_spin_orbit": {"sizes_of_spin_moments_μB": {"Fe": 2.42}, "net_spin_moment_μB_per_formula_unit": 4.37}, "without_it_on_the_same_k_points": {"sizes_of_spin_moments_μB": {"Fe": 2.42}, "net_spin_moment_μB_per_formula_unit": 4.37}, "list_of_orders": [{"order": "parallel spins", "energy_meV_per_magnetic_atom": 0}, {"order": "spins opposed in none of the Fe–Fe pairs at 2.78 Å, none at 3.92 Å and all at 7.53 Å", "energy_meV_per_magnetic_atom": 6.9}, {"order": "spins opposed in 1/4 of the Fe–Fe pairs at 2.78 Å, half at 3.92 Å and none at 7.53 Å", "energy_meV_per_magnetic_atom": 44}, {"order": "spins opposed in half of the Fe–Fe pairs at 2.78 Å, all at 3.92 Å and none at 7.53 Å", "energy_meV_per_magnetic_atom": 60}, {"order": "spins opposed in all of the Fe–Fe pairs at 2.78 Å, none at 3.92 Å and none at 7.53 Å", "energy_meV_per_magnetic_atom": 99}]}, "structure": {"cell": {"a": 3.922, "c": 15.332}, "sites": [["Hf", "2a", 0, 0, 0], ["Fe", "4e", 0, 0, 0.2456], ["Al", "2b", 0, 0, 0.5], ["Al", "8g", 0, 0.5, 0.1393]], "relaxed_in": "r²SCAN", "starting_structure": "a calculated one from the Alexandria database"}, "ground_state": {"method": "r²SCAN", "program": "dft", "energy_above_hull_meV_per_atom": 70}, "notes_on_the_results": {"notes": ["By their coarse meshes of k-points, the list's energies can be several meV off.", "The polarisation is averaged over about 0.1 eV, and is negative since it favours the minority spin.", "The magnetic order is undecided, since the lowest states are too close to rank with confidence. One of them has opposed spins and no net moment, and the values are for another.", "This is the lowest state found from 11 collinear starts. The list's distances and energies, per Fe, are from rougher runs with fewer k-points, on the structure relaxed from parallel spins. With the two compared states relaxed and with the full k-points, the best other state (spins opposed in 1/4 of the pairs at 2.78 Å, half at 3.92 Å and none at 7.53 Å) lies 2.2 meV per Fe higher. The list leaves out further states, from +61 up.", "The best other state, which lay at +44 meV per Fe in the rougher runs, has relaxed into a structure that differs from the ground state's by a strain of up to 1.0% and shifts of up to 0.11 Å. A start with parallel spins that is relaxed from there reaches no clearly lower form."]}}